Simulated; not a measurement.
{"material": "amorphous SiO₂/largely crystalline HfO₂ with an oxide layer of 75% P and 25% Pr", "family": "dipole layers between amorphous silica and largely crystalline hafnia", "design": {"dopant": "P", "codopant": "Pr", "share": 25}, "added_cations_1e14_per_cm2": {"P": 5.44, "Pr": 1.81}, "method": "Learned potentials made this structure. NEP89 quenched the two films, and PET-MAD relaxed them, and then, with every mass set to 25 u, melted the middle of the stack at 5000 K, held it at 3200 K for 4.5 ps, cooled it to 1400 K in 9 ps and then to 100 K, and relaxed it. r²SCAN in our DFT code at 500 eV (PAW, Γ point, dipole correction) then relaxed it for up to 12 steps, towards 0.12 eV/Å. Atoms tagged 0 stayed where the potentials put them, and those tagged 2 moved as one body. The undoped stacks' and crystalline oxides' values were calculated beforehand in our DFT code, with the same PAW files. A threshold shift is the vacuum step of a blank, which is the same stack with a layer of HfO₂, less this stack's. The learned potential is poor for open 4f shells, so it melted La in place of Pr, and only the DFT relaxation tells the two apart. There Pr is trivalent, with its 4f electrons held in the core, so their levels are left out of the gap. In trials with P alone, no chain of bonds joined the silica to the hafnia in 3 of 16 cells. The shift of such a cell is that of two separate faces with the oxide between them, and not of a bonded gate stack.", "check_against_measurements": "This method missed its check: for six elements, differences between mean shifts were 0.32 V off, where 0.25 was allowed and predicting no change gives 0.44. That supports a large change's direction, and not its size. The other quantities are unchecked. No measured shift was compared for P. No measured shift was compared for Pr.", "limits": "There is no silicon channel, gate metal or fixed charge, and the layer was put at the interface by hand. The potentials have no explicit long-range electrostatics. PET-MAD's energies favour large dipoles more than r²SCAN's do, so it probably exaggerates differences between layers. The slab's free faces can set its gap. The melt's height is fixed by an assumed volume for each oxide, which the added thickness mostly repeats.", "note": "This is one small glass. Its step scatters from glass to glass by 0.6 to 1.2 V, depending on the layer, so only the mean of many is a prediction. A state's shares are as our DFT code divides it among the atoms, and another division would give other shares.", "caution": "Some of these results are doubtful; see the notes after them.", "zero_of_the_shifts": "The blank only adds HfO₂ to HfO₂, which should shift nothing, yet its vacuum step lies 0.26 ± 0.05 V from that of the stack with no layer, for an unknown cause. So the zero of these shifts is unsure by about that much, and those from the blank were mostly more negative than the measured ones.", "threshold_shift_of_all_cells_V": {"mean": -0.481, "standard_error": 0.098, "cells": 127, "mean_from_the_stack_with_no_layer": -0.208}, "r2SCAN": {"vacuum_step_hafnia_less_silica_eV": 0.213, "slab_gap_eV": 3.407, "highest_filled_state_shares": {"O": 0.95, "Si": 0.0, "Hf": 0.04, "P": 0.0, "Pr": 0.0}, "lowest_empty_state_shares": {"O": 0.71, "Si": 0.28, "Hf": 0.0, "P": 0.01, "Pr": 0.0}, "threshold_shift_V": -1.211, "largest_force_left_eV_per_angstrom": 0.114, "dopants": {"P": {"effective_coordination_number": 3.9, "oxygen_bond_angstrom": 1.54, "share_of_its_oxygens_on_Si": 0.21, "share_of_its_oxygens_on_Hf": 0.58}, "Pr": {"effective_coordination_number": 5.77, "oxygen_bond_angstrom": 2.421, "share_of_its_oxygens_on_Si": 0.0, "share_of_its_oxygens_on_Hf": 0.58}}, "Si_O_Si_bridges": 45, "oxygens_on_one_Si": 6, "O_O_bonds": 0}, "structure_from_the_learned_potentials": {"cell_angstrom": [10.5, 10.5, 30.0], "elements": "O O Si Si Si Si O Si O O O Si O O O O O O O O Si Si Si Si O O O O O O O Si O O O O O O Si O Si O O O Si Si Si Si O O Si Si Si O O O Si O O O O O O Si Si Si O O O O O O Hf O O O Hf O Hf O O Hf Hf O Hf O O O O Hf O Hf Hf O O O O O O O O O O O O O O O O Hf O O Hf Hf O Hf O O O O Hf Hf Hf O Hf Hf Hf Hf O O O O O O Hf O O O O Hf Hf O O Hf O O P O O O O P O Pr O O P O O O O Pr P P O P O O O O", "tags": "01000011111001110101001001000010001001101101101111101111101100010011000011211122222122212221112211222121211111121222211212121221121122211211212111111111111111111111111111", "positions_angstrom": [[1.488, 1.186, 6.845], [3.63, 1.622, 9.553], [5.208, 3.607, 6.189], [2.001, 6.512, 8.41], [0.108, 1.765, 7.54], [2.524, 10.424, 6.619], [8.969, 2.804, 11.068], [8.854, 10.086, 12.52], [4.556, 5.422, 12.834], [2.653, 0.702, 11.598], [3.798, 3.154, 11.714], [10.142, 4.735, 7.84], [2.964, 9.984, 8.138], [10.499, 0.77, 11.772], [4.361, 9.522, 10.113], [7.522, 9.182, 13.208], [0.076, 7.246, 5.046], [5.712, 10.387, 12.02], [6.92, 10.474, 6.058], [1.744, 10.278, 13.655], [5.449, 0.636, 6.392], [6.545, 5.991, 6.331], [3.843, 6.872, 13.065], [3.738, 6.014, 6.054], [5.057, 3.62, 7.806], [6.916, 3.794, 9.513], [7.717, 6.801, 5.575], [5.443, 2.107, 5.712], [2.614, 6.814, 5.222], [1.752, 9.341, 5.688], [2.273, 7.146, 9.847], [5.653, 4.68, 8.869], [9.348, 0.839, 7.03], [1.266, 7.563, 7.414], [6.624, 8.413, 10.375], [9.539, 5.99, 7.019], [3.376, 6.123, 7.639], [1.162, 8.915, 11.431], [7.661, 3.844, 10.948], [9.103, 8.836, 6.161], [1.4, 10.365, 12.074], [10.48, 1.617, 9.155], [10.342, 3.314, 7.059], [7.872, 0.922, 12.844], [4.91, 4.332, 11.7], [9.23, 7.217, 5.975], [2.868, 2.143, 10.89], [5.381, 8.983, 11.206], [4.803, 5.061, 10.199], [9.356, 4.76, 9.258], [10.386, 2.096, 10.696], [4.172, 0.146, 9.017], [1.454, 7.314, 11.227], [8.209, 5.344, 11.348], [8.824, 7.348, 9.55], [0.103, 6.434, 11.143], [9.27, 6.006, 10.327], [7.96, 9.428, 8.255], [1.352, 2.816, 10.876], [8.827, 9.592, 10.959], [6.523, 4.466, 5.763], [3.907, 4.44, 5.626], [3.986, 0.092, 5.872], [8.069, 8.759, 9.741], [1.427, 7.761, 5.797], [8.323, 10.082, 6.828], [4.714, 7.934, 12.186], [2.338, 6.767, 12.434], [5.176, 6.732, 5.864], [1.083, 5.178, 8.45], [6.45, 5.825, 7.982], [5.37, 0.556, 8.011], [7.716, 1.748, 20.872], [3.655, 7.394, 14.555], [7.559, 4.235, 23.132], [2.771, 8.374, 17.505], [9.275, 9.561, 19.45], [0.641, 5.385, 18.99], [7.56, 8.016, 24.511], [0.565, 6.769, 22.929], [4.06, 4.24, 23.141], [5.81, 5.351, 23.415], [4.058, 8.018, 24.517], [7.646, 5.996, 19.476], [5.81, 0.107, 23.424], [0.56, 4.24, 23.141], [9.309, 1.47, 24.904], [0.441, 0.316, 19.142], [2.309, 1.474, 24.911], [4.059, 2.77, 24.535], [5.81, 1.472, 24.901], [2.335, 7.2, 16.07], [7.213, 7.306, 20.947], [0.612, 0.462, 15.74], [2.31, 9.167, 24.948], [2.31, 3.919, 24.954], [0.539, 6.394, 16.675], [9.591, 5.557, 21.28], [9.306, 3.915, 24.953], [0.562, 9.494, 23.131], [4.052, 1.521, 22.948], [5.571, 8.24, 21.46], [2.308, 6.724, 24.894], [0.386, 8.323, 19.086], [7.558, 1.517, 22.946], [4.364, 2.941, 19.761], [9.449, 2.87, 21.012], [2.154, 5.569, 21.29], [0.841, 2.842, 19.191], [2.491, 4.084, 19.832], [9.19, 8.077, 20.882], [4.048, 6.77, 22.931], [0.552, 6.989, 20.706], [0.562, 8.017, 24.516], [5.812, 9.163, 24.943], [2.31, 0.113, 23.429], [7.56, 9.49, 23.125], [2.387, 8.057, 20.568], [0.972, 8.496, 15.19], [4.058, 9.494, 23.131], [2.134, 9.511, 19.06], [0.56, 2.77, 24.536], [4.019, 1.338, 20.822], [9.311, 6.72, 24.883], [0.599, 1.621, 20.799], [9.31, 5.35, 23.415], [2.309, 5.357, 23.42], [4.112, 6.972, 20.843], [5.907, 0.855, 21.306], [5.813, 3.916, 24.954], [2.324, 2.693, 21.263], [2.281, 0.198, 21.061], [5.808, 6.723, 24.882], [0.561, 1.522, 22.948], [7.56, 2.768, 24.532], [7.281, 3.388, 19.816], [9.302, 0.289, 21.24], [9.308, 9.16, 24.941], [3.761, 5.588, 19.332], [8.991, 4.486, 19.734], [9.311, 0.107, 23.424], [5.747, 9.514, 17.436], [7.558, 6.763, 22.927], [1.139, 1.97, 17.33], [0.639, 3.934, 16.712], [6.383, 3.658, 11.97], [6.645, 10.488, 13.268], [9.536, 1.911, 17.224], [4.912, 3.536, 16.595], [7.083, 9.068, 19.54], [8.157, 0.954, 19.072], [8.387, 0.952, 17.494], [2.674, 0.708, 17.882], [4.811, 0.956, 16.576], [7.111, 1.426, 16.845], [9.884, 9.762, 13.761], [0.121, 5.155, 17.438], [3.105, 5.219, 16.028], [2.784, 2.579, 15.686], [5.867, 0.346, 14.465], [4.511, 9.986, 19.515], [5.746, 4.757, 18.732], [5.64, 9.066, 18.876], [0.658, 9.885, 14.718], [5.76, 5.657, 21.279], [3.394, 3.782, 16.448], [8.813, 9.973, 17.377], [2.769, 3.525, 17.845], [5.199, 7.595, 19.012], [9.132, 4.95, 17.695]]}, "structure_after_r2SCAN": {"cell_angstrom": [10.5, 10.5, 30.0], "elements": "O O Si Si Si Si O Si O O O Si O O O O O O O O Si Si Si Si O O O O O O O Si O O O O O O Si O Si O O O Si Si Si Si O O Si Si Si O O O Si O O O O O O Si Si Si O O O O O O Hf O O O Hf O Hf O O Hf Hf O Hf O O O O Hf O Hf Hf O O O O O O O O O O O O O O O O Hf O O Hf Hf O Hf O O O O Hf Hf Hf O Hf Hf Hf Hf O O O O O O Hf O O O O Hf Hf O O Hf O O P O O O O P O Pr O O P O O O O Pr P P O P O O O O", "tags": "01000011111001110101001001000010001001101101101111101111101100010011000011211122222122212221112211222121211111121222211212121221121122211211212111111111111111111111111111", "positions_angstrom": [[1.488, 1.186, 6.845], [3.626, 1.578, 9.614], [5.208, 3.607, 6.189], [2.001, 6.512, 8.41], [0.108, 1.765, 7.54], [2.524, 10.424, 6.619], [8.981, 2.764, 11.049], [8.606, 9.746, 12.622], [4.625, 5.382, 12.799], [2.671, 0.678, 11.734], [3.819, 3.112, 11.744], [10.142, 4.735, 7.84], [2.964, 9.984, 8.138], [10.55, 0.737, 11.711], [4.324, 9.469, 10.062], [7.243, 8.943, 13.246], [0.076, 7.246, 5.046], [5.698, 10.329, 11.924], [6.92, 10.474, 6.058], [1.608, 10.026, 13.648], [5.449, 0.636, 6.392], [6.545, 5.991, 6.331], [3.832, 6.775, 13.058], [3.738, 6.014, 6.054], [5.057, 3.62, 7.806], [6.935, 3.795, 9.485], [7.717, 6.801, 5.575], [5.443, 2.107, 5.712], [2.614, 6.814, 5.222], [1.752, 9.341, 5.688], [2.307, 7.12, 9.837], [5.653, 4.68, 8.869], [9.348, 0.839, 7.03], [1.266, 7.563, 7.414], [6.549, 8.318, 10.312], [9.539, 5.99, 7.019], [3.376, 6.123, 7.639], [1.196, 8.885, 11.346], [7.684, 3.806, 10.928], [9.103, 8.836, 6.161], [1.374, 10.315, 12.067], [10.492, 1.618, 9.144], [10.342, 3.314, 7.059], [7.784, 0.668, 13.012], [4.938, 4.272, 11.69], [9.23, 7.217, 5.975], [2.87, 2.09, 10.965], [5.316, 8.908, 11.165], [4.802, 5.019, 10.196], [9.355, 4.747, 9.246], [10.414, 2.052, 10.708], [4.172, 0.146, 9.017], [1.469, 7.288, 11.208], [8.214, 5.312, 11.337], [8.786, 7.308, 9.513], [0.1, 6.433, 11.099], [9.263, 5.987, 10.316], [7.96, 9.428, 8.255], [1.377, 2.788, 10.872], [8.711, 9.468, 11.024], [6.523, 4.466, 5.763], [3.907, 4.44, 5.626], [3.986, 0.092, 5.872], [8.006, 8.7, 9.726], [1.427, 7.761, 5.797], [8.323, 10.082, 6.828], [4.642, 7.917, 12.198], [2.341, 6.674, 12.391], [5.176, 6.732, 5.864], [1.083, 5.178, 8.45], [6.45, 5.825, 7.982], [5.37, 0.556, 8.011], [7.469, 1.128, 20.716], [3.613, 7.117, 14.585], [7.33, 3.561, 22.953], [2.499, 7.786, 17.39], [9.016, 8.935, 19.291], [0.468, 4.847, 18.754], [7.331, 7.342, 24.332], [0.335, 6.095, 22.751], [3.83, 3.566, 22.963], [5.581, 4.677, 23.236], [3.828, 7.344, 24.338], [7.471, 5.347, 19.31], [5.581, -0.567, 23.245], [0.33, 3.566, 22.962], [9.08, 0.796, 24.725], [0.196, -0.239, 18.961], [2.079, 0.8, 24.732], [3.83, 2.096, 24.356], [5.58, 0.798, 24.723], [2.158, 6.65, 15.936], [7.001, 6.649, 20.776], [0.422, -0.155, 15.759], [2.08, 8.493, 24.769], [2.08, 3.245, 24.776], [0.336, 5.811, 16.422], [9.395, 4.89, 21.081], [9.077, 3.241, 24.774], [0.333, 8.82, 22.953], [3.823, 0.847, 22.769], [5.354, 7.588, 21.269], [2.079, 6.05, 24.716], [0.155, 7.749, 18.955], [7.329, 0.843, 22.767], [4.159, 2.306, 19.562], [9.196, 2.227, 20.896], [1.918, 4.921, 21.116], [0.504, 2.339, 19.08], [2.279, 3.479, 19.662], [8.957, 7.437, 20.718], [3.818, 6.096, 22.752], [0.318, 6.357, 20.54], [0.332, 7.343, 24.337], [5.582, 8.489, 24.764], [2.08, -0.561, 23.25], [7.33, 8.816, 22.946], [2.155, 7.423, 20.416], [0.893, 7.983, 14.903], [3.828, 8.82, 22.953], [1.879, 8.922, 18.965], [0.33, 2.096, 24.357], [3.787, 0.704, 20.628], [9.081, 6.046, 24.704], [0.345, 1.016, 20.653], [9.08, 4.676, 23.236], [2.08, 4.683, 23.241], [3.882, 6.345, 20.673], [5.667, 0.227, 21.119], [5.583, 3.242, 24.775], [2.105, 2.038, 21.056], [2.039, -0.452, 20.893], [5.578, 6.049, 24.703], [0.332, 0.848, 22.77], [7.33, 2.094, 24.353], [7.093, 2.737, 19.604], [9.067, -0.357, 21.06], [9.079, 8.486, 24.762], [3.521, 4.973, 19.16], [8.814, 3.818, 19.533], [9.082, -0.567, 23.246], [5.497, 8.897, 17.241], [7.328, 6.089, 22.749], [0.86, 1.396, 17.276], [0.427, 3.34, 16.522], [6.405, 3.587, 11.931], [6.452, 10.329, 13.292], [9.273, 1.347, 17.126], [4.709, 3.025, 16.56], [6.86, 8.404, 19.328], [7.899, 0.303, 18.928], [8.142, 0.352, 17.362], [2.456, 0.189, 17.852], [4.563, 0.471, 16.615], [6.874, 0.842, 16.718], [9.782, 9.364, 13.638], [-0.077, 4.586, 17.229], [2.911, 4.664, 15.863], [2.695, 2.017, 15.5], [5.551, 0.143, 14.396], [4.293, 9.351, 19.328], [5.555, 4.166, 18.627], [5.41, 8.42, 18.67], [0.551, 9.41, 14.623], [5.532, 5.002, 21.076], [3.195, 3.226, 16.31], [8.584, 9.389, 17.192], [2.5, 2.941, 17.671], [4.963, 6.95, 18.813], [8.94, 4.379, 17.495]]}, "notes_on_the_results": {"known_limit": "Where our DFT code holds a lanthanide's 4f shell in the core, it uses pslibrary's PAW files with an added f projector. That projector was set by agreement with VASP, so a repeat in VASP isn't wholly independent. "}, "run_times": ["melt and quench of 2 cells with the learned potential PET-MAD, 64 runs (170 atoms): 2,153 to 7,219 s each on 4 vCPUs (AMD EPYC, Intel Xeon).", "r²SCAN relaxation in our DFT code, 128 runs (170 atoms): 154 to 1,458 s each on 16 vCPUs (AMD EPYC, Intel Xeon).", "HSE06 single point in our DFT code, 4 runs (170 atoms): 589 to 889 s each on 16 vCPUs (AMD EPYC, Intel Xeon)."]}